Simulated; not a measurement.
{"formula": "Ca4Mn2Al2O11", "space_group": "Fmmm", "property": "refractive index and optical absorption", "method": {"name": "r²SCAN+U by independent particles, moved to HSE06's gap, without excitons, local fields, phonons or spin–orbit coupling", "program": "dft", "known_error": "Our tests don't cover a spectrum that fails its checks."}, "notes": ["HSE06 can hold up moments and open a false gap in a compound that is really a metal, as many with one d electron or a mixed valence are.", "The remaining notes are on the crystal's structure and ground state.", "In our tests on oxides, the gap in r²SCAN with a U missed measured ones by 0.5 eV on average, and was about as often too wide as too narrow.", "r²SCAN+U can choose the wrong magnetic order, or give one to a crystal that really has none."], "caution": "Some of these results are doubtful; see the notes after them.", "values": {"refractive_index_at_589_nm": null, "onset_of_direct_absorption_at_1_per_μm_eV": null}, "structure": {"cell": {"a": 7.451, "b": 7.592, "c": 29.24}, "sites": [["Ca", "16m", 0, 0.2216, 0.0711], ["Ca", "16m", 0, 0.2484, 0.1933], ["Mn", "16n", 0.2424, 0, 0.3754], ["Al", "8d", 0.25, 0, 0.25], ["Al", "8g", 0.3243, 0, 0], ["O", "8f", 0.25, 0.25, 0.25], ["O", "8h", 0, 0.3353, 0], ["O", "8i", 0, 0, 0.1315], ["O", "8i", 0, 0, 0.2411], ["O", "8i", 0, 0, 0.3927], ["O", "16j", 0.25, 0.25, 0.1215], ["O", "16n", 0.2013, 0, 0.3157], ["O", "16n", 0.2115, 0, 0.0524]], "relaxed_in": "r²SCAN+U (U = 1.7 eV on Mn)", "starting_structure": "a calculated one from the Alexandria database"}, "ground_state": {"method": "r²SCAN+U", "program": "dft", "energy_above_hull_meV_per_atom": 43, "magnetic_order": "antiferromagnetic"}, "notes_on_the_results": {"notes": ["The unshifted direct gap is under 0.15 eV. The dipoles grow as one over that gap, and a shift doesn't shrink them, so the absorption near the edge can be far too high. So none of the figures in these notes is given as a value.", "Optical spectrum by independent particles, in the DFT code with r²SCAN+U, without excitons, local fields, phonons or spin–orbit coupling. Every transition is moved up by 0.95 eV, which makes the least direct gap 1.07 eV, as in HSE06. That is also its band gap.", "The transition across r²SCAN+U's least direct gap is forbidden or nearly so: its Kane energy 2|p|²/m is under 0.01 eV. The first one at that point whose mean Kane energy is 1 eV or more lies 1.92 eV higher.", "Averaged over polarisations, absorption reaches 1 per μm (10⁴ cm⁻¹) at 2.06 eV, which is 1.00 eV above the band gap of 1.07 eV, and 10 per μm at 2.68 eV. At 589 nm (2.10 eV) it is 1.1 per μm. Direct absorption that is under 1 per μm, but can still matter in a thick piece, begins at the least direct gap of 1.07 eV.", "Some polarisation reaches 1 per μm at 1.83 eV, and at 2.34 eV all of them do, a spread of 0.52 eV. By axis, it is first reached at 1.83 eV along a, 2.33 eV along b and 2.34 eV along c.", "Up to 8 eV, the mean ε₂, smoothed by 0.1 eV, has a peak of 4.1 at 4.9 eV.", "With the ions held, the mean permittivity is 4.84 in the static limit, for a long-wave index of 2.20 and a birefringence of 0.114. At 589 nm the mean refractive index is 2.44 (2.68 along a, 2.32 along b and 2.32 along c), with a birefringence of 0.365. That photon's energy lies above the direct gap, so the index there is the real part of a complex one, and can change fast with the wavelength. The mean index rises by 0.0910 from 656 to 486 nm, for an Abbe number of 15.9, which doesn't count, since the crystal absorbs at or near those wavelengths.", "Sunlight (AM1.5G) offers 45.0 mA/cm² above the band gap of 1.07 eV, of which a film 500 nm thick on a mirror, with no reflection at its front, absorbs 16.1. With only the radiative loss of a perfect absorber with that gap, the film's efficiency would be 11.1%.", "The shift exceeds the gap that it corrects, so the strength of the absorption near the edge is uncertain. In a magnet one shift for all transitions is crude, and those within an ion's own shell, which colour many such crystals, are missing."]}, "run_times": {"this_property": ["HSE06 single point with band energies (76 atoms, 9 k-points, bands at 1 k-point, spin-polarised): 53 s on 32 vCPUs (AMD EPYC).", "r²SCAN+U single point with independent-particle optics (76 atoms, 160 k-points, 80-point k-mesh for the optics, 597 bands, k·p interpolation between the k-points, spin-polarised): 12 min on 16 vCPUs (AMD EPYC).", "r²SCAN+U single point with independent-particle optics (76 atoms, 160 k-points, 1 k-point for the optics, 204 empty bands, spin-polarised): 8.2 min on 16 vCPUs (AMD EPYC).", "Together these used 5.7 vCPU-hours."]}}